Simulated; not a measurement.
{"subject": "SnO₂ with Se on 3.12% of the O sites (1.7×10²¹ cm⁻³)", "series": ["Dopants on 3.12% of the O sites of SnO₂ (1.7×10²¹ cm⁻³)", "Se on O in SnO₂"], "host": {"name": "SnO₂", "space_group": "P4_2/mnm", "conventional_vectors_ang": {"a": [4.759, 0.0, 0.0], "b": [0.0, 4.759, 0.0], "c": [0.0, 0.0, 3.201]}, "about": "Its lattice was relaxed beforehand in our DFT code, with r²SCAN.", "conduction_edge_at": "Γ", "valence_edge_at": "Γ"}, "cell": {"about": "One neutral dopant in a periodic cell with the undoped lattice, so the dopants form an ordered array, all of them substitutional, with no pairs, clusters or compensating defects. It doesn't show whether so much can be dissolved, or how much of it would be active in a real sample. In particular, one neutral dopant can't form a negative DX centre by taking another's electron.", "formula": "Sn16O31Se", "nearest_dopants_apart_ang": 9.3, "vectors_ang": [[4.759, 4.759, 6.402], [-4.759, 4.759, -6.402], [-4.759, -4.759, 6.402]]}, "structure": {"method": "r²SCAN in VASP 6.6.1 (our patched build), on a k-mesh of 3×3×3, through Γ, with our own optimiser. PBEsol first relaxed 6 starts with no symmetry in a cell of 72 atoms: the dopant on its site, with its neighbours moved out or in, with a bond broken in either of two ways, and shaken. r²SCAN then relaxed the lowest few there, each with the symmetry that it nearly had, and the best once more with no symmetry and a bond stretched. The lowest, and up to three others that might be lower at this concentration, were then relaxed in this cell. A form with less symmetry is taken only if it's lower by about 0.03 eV. In r²SCAN, a dopant whose valence differs from the replaced atom's began with a moment, and unless one is given lost it, or was lower without it. A hybrid's own relaxation, which wasn't run, might trap a carrier that this leaves free.", "site": "O site, beside 3 Sn", "point_group": "m", "keeps_the_site's_symmetry": false, "dopant's_move_ang": 0.63, "bonds_ang": ["Sn 2.383", "Sn 2.423", "Sn 2.423"], "the_replaced_atom's_bonds_ang": ["Sn 2.058", "Sn 2.067", "Sn 2.067"], "atoms_near_the_dopant_ang": ["Se 0.000 0.000 0.000", "Sn -1.078 -2.125 0.000", "Sn 1.601 0.677 1.687", "Sn 1.602 0.677 -1.687", "O 0.153 2.237 1.651", "O 0.153 2.237 -1.651", "O -2.023 -1.044 1.616", "O -2.023 -1.045 -1.616", "O -2.443 1.555 0.000", "O 2.496 1.478 0.000", "Sn -0.906 2.968 0.000", "O 0.001 -2.772 -1.618", "O 0.001 -2.772 1.618", "O 0.494 -0.323 3.178", "O 0.494 -0.323 -3.178", "O 2.908 -0.904 1.600", "O 2.908 -0.904 -1.600", "Sn -3.317 0.564 1.599", "Sn -3.317 0.564 -1.599", "Sn -0.923 -1.790 3.174", "Sn -0.923 -1.790 -3.174", "O 2.394 -3.283 0.000"], "other_forms": [{"energy_over_it_eV": 0.25, "site": "O site, beside 3 Sn", "point_group": "mm2", "keeps_the_site's_symmetry": true, "dopant's_move_ang": 0.09, "bonds_ang": ["Sn 2.347", "Sn 2.374", "Sn 2.374"]}], "notes": ["Another site or form lies close, and the other methods might prefer it."]}, "lattice_strain": {"method": "r²SCAN in VASP 6.6.1 (our patched build): the doped cell's stress, less the undoped cell's and corrected for the plane waves' cutoff and the forces left on its atoms, over the host's stiffness. This is the strain that would free the cell, to first order, averaged over the dopant's orientations. It includes the free carriers' own effect. The bands below are at the undoped lattice, and the gap's further change is the undoped host's under this strain, in r²SCAN.", "known_error": "Against measured lattices, for 17 dopants in Si, Ge, diamond, GaAs, GaSb and two oxides, the median error in the strain over the dopants' density was 0.25 Å³, or 9%, with every sign right, which passed our check. In those oxides, Nb's in SrTiO₃ was 1% too large, and Sn's in In₂O₃ 37% too small. It has no layered host.", "mean_linear_strain_percent": 0.947, "by_axis_percent": {"across c": 1.126, "along c": 0.588}, "linear_strain_over_the_dopants'_density_ang3": 5.49, "gap's_further_change_eV": -0.315}, "bands": {"method": "Each method is a self-consistent run in VASP 6.6.1 (our patched build) on the structure above, with a Gaussian smearing of 0.08 eV and no spin–orbit coupling. Our own script unfolds its orbitals by projecting them on the host's Bloch states. A doped cell's band edge is where most of the weight of the host's edge state has gone, so the dopant's own states may lie in the gap beyond it. Where the dopant splits degenerate states, an edge or valley is the mean of those that fold onto one k-point of the cell. Changes are from the same cell with no dopant, and an edge's own shift is against the mean potential at the cores of the host's atoms beyond the dopant's neighbours. A share on an atom is that of the weight within all the atoms' spheres. Carriers count as free where over half of their orbital (or 35%, if that gives a whole number of them) lies on the host's few states nearest the edge, or nearly all on its nearest dozen, and the edge itself holds some. Two filled orbitals that share one such state evenly count as one. The plane waves reach 430 eV, with the PAW files O_GW, Se_GW and Sn_d. The array folds host states near the conduction edge onto each other, and the dopant's self-consistent potential mixes them. The scattering potential is the root-mean-square matrix element between those that first become nearly level, about 1.90 eV from the edge and 0.82 Å⁻¹ apart, times the cell's volume. Where a second band is nearly level at the same wavevector, the mean includes the element with it too, which may be zero by symmetry. In the Born approximation the rate of scattering between them goes as its square. It isn't a mobility, and says nothing of scattering between other states. It's left out where the dopant mixes them strongly with further levels. Levels are from the doped cell's valence edge, and their ranges are over the k-points that were run. The dopant's own are the states with over a quarter of their weight on it, within the energies that were looked at.", "known_error": "For 11 isovalent dopants in tetrahedral hosts and In₂O₃, HSE06's change of gap, with the lattice free, always had the measured sign, and a median error of 0.02 eV, or 18% (15 to 34% in the meta-GGAs). It missed our check on the differences between one host's dopants. In our tests on F in ZnO and Al in Si, a cutoff of 620 eV with finer grids moved the meta-GGAs' change of gap, Fermi level and mass by at most 1%. For Al in 54 atoms of Si, a finer k-mesh moved HSE06's by 3%, 1% and under 1%. The array's shape matters. For 147 dopants in two shapes of cell, scaled to one concentration, r²SCAN's change of gap differed by a median of 0.012 eV (28% of it), and for one in ten by over 0.04 eV, or more than its own size.", "HSE06, a screened hybrid": {"k_mesh": "2×2×2, shifted off Γ", "spin": "It was run without spin.", "outcome": "It gives no free carriers.", "undoped_gap_eV": 2.827, "gap_change_eV": 0.308, "conduction_edge": {"shift_eV": 0.173, "weight_kept_percent": 94, "on_the_dopant_percent": 3.0}, "valence_edge": {"shift_eV": -0.136, "weight_kept_percent": 81, "on_the_dopant_percent": 1.3}, "gap_between_the_cell's_filled_and_empty_bands_at_the_k_points_run_eV": 2.032, "conduction_band_at_the_level_that_one_electron_for_each_dopant_would_reach": {"slope_over_the_undoped_band's": 0.97, "with_only_the_seven_nearest_put_down_to_the_array": 0.97, "with_the_array's_own_slowing": 0.96, "weight_kept_percent": 93, "on_the_dopant_percent": 2.5, "mostly_in_its_shell": "p", "on_the_replaced_atom_when_undoped_percent": 1.5}, "scattering_potential_for_electrons_eV_ang3": 47.0, "impurity_bands_in_the_gap": [{"mean_eV": 0.59, "range_eV": [0.48, 0.66], "filled_percent": 100, "on_the_dopant_percent": 27, "on_its_neighbours_percent": 11, "can_hold_electrons": 4}, {"mean_eV": 1.07, "range_eV": [1.03, 1.1], "filled_percent": 100, "on_the_dopant_percent": 49, "on_its_neighbours_percent": 6, "can_hold_electrons": 2}], "dopant's_own_levels": [{"shell": "p", "lies": "in the gap", "mean_eV": 0.6, "range_eV": [0.52, 0.66], "filled_percent": 100, "on_the_dopant_percent": 28}, {"shell": "p", "lies": "in the gap", "mean_eV": 1.07, "range_eV": [1.03, 1.1], "filled_percent": 100, "on_the_dopant_percent": 49}], "energies_looked_at_eV": [-1.1, 6.6], "notes": ["The cell's own gap is narrower than that between these edges, since other states lie between them."]}, "r²SCAN, a meta-GGA": {"k_mesh": "5×5×5, through Γ", "spin": "It was run without spin.", "outcome": "It gives no free carriers.", "undoped_gap_eV": 1.787, "gap_change_eV": 0.331, "conduction_edge": {"shift_eV": 0.185, "weight_kept_percent": 93, "on_the_dopant_percent": 3.7}, "valence_edge": {"shift_eV": -0.146, "weight_kept_percent": 78, "on_the_dopant_percent": 2.3, "split_between": [{"shift_eV": -0.146, "weight_percent": 78}, {"shift_eV": 0.606, "weight_percent": 8}]}, "gap_between_the_cell's_filled_and_empty_bands_at_the_k_points_run_eV": 1.34, "conduction_band_at_the_level_that_one_electron_for_each_dopant_would_reach": {"slope_over_the_undoped_band's": 0.97, "with_only_the_seven_nearest_put_down_to_the_array": 0.96, "with_the_array's_own_slowing": 0.95, "weight_kept_percent": 93, "on_the_dopant_percent": 2.6, "mostly_in_its_shell": "p", "on_the_replaced_atom_when_undoped_percent": 1.5}, "scattering_potential_for_electrons_eV_ang3": 45.0, "impurity_bands_in_the_gap": [{"mean_eV": 0.32, "range_eV": [0.2, 0.44], "filled_percent": 100, "on_the_dopant_percent": 24, "on_its_neighbours_percent": 10, "can_hold_electrons": 4}, {"mean_eV": 0.74, "range_eV": [0.7, 0.78], "filled_percent": 100, "on_the_dopant_percent": 44, "on_its_neighbours_percent": 5, "can_hold_electrons": 2}], "dopant's_own_levels": [{"shell": "p", "lies": "in the gap", "mean_eV": 0.74, "range_eV": [0.7, 0.78], "filled_percent": 100, "on_the_dopant_percent": 44}], "energies_looked_at_eV": [-1.2, 5.6], "notes": ["The cell's own gap is narrower than that between these edges, since other states lie between them."]}, "TASK, a meta-GGA made for band gaps": {"k_mesh": "5×5×5, through Γ", "spin": "It was run without spin.", "outcome": "It gives no free carriers.", "undoped_gap_eV": 2.658, "gap_change_eV": 0.292, "conduction_edge": {"shift_eV": 0.152, "weight_kept_percent": 94, "on_the_dopant_percent": 2.9}, "valence_edge": {"shift_eV": -0.14, "weight_kept_percent": 78, "on_the_dopant_percent": 2.2, "split_between": [{"shift_eV": -0.14, "weight_percent": 78}, {"shift_eV": 0.694, "weight_percent": 8}]}, "gap_between_the_cell's_filled_and_empty_bands_at_the_k_points_run_eV": 2.1, "conduction_band_at_the_level_that_one_electron_for_each_dopant_would_reach": {"slope_over_the_undoped_band's": 0.97, "with_only_the_seven_nearest_put_down_to_the_array": 0.96, "with_the_array's_own_slowing": 0.95, "weight_kept_percent": 93, "on_the_dopant_percent": 2.6, "mostly_in_its_shell": "p", "on_the_replaced_atom_when_undoped_percent": 1.5}, "scattering_potential_for_electrons_eV_ang3": 49.0, "impurity_bands_in_the_gap": [{"mean_eV": 0.4, "range_eV": [0.29, 0.51], "filled_percent": 100, "on_the_dopant_percent": 25, "on_its_neighbours_percent": 10, "can_hold_electrons": 4}, {"mean_eV": 0.82, "range_eV": [0.78, 0.85], "filled_percent": 100, "on_the_dopant_percent": 46, "on_its_neighbours_percent": 5, "can_hold_electrons": 2}], "dopant's_own_levels": [{"shell": "p", "lies": "in the gap", "mean_eV": 0.82, "range_eV": [0.78, 0.85], "filled_percent": 100, "on_the_dopant_percent": 46}], "energies_looked_at_eV": [-1.2, 6.4], "notes": ["The cell's own gap is narrower than that between these edges, since other states lie between them."]}, "LAK, a meta-GGA made for gaps and bonding": {"k_mesh": "5×5×5, through Γ", "spin": "It was run without spin.", "outcome": "It gives no free carriers.", "undoped_gap_eV": 2.191, "gap_change_eV": 0.325, "conduction_edge": {"shift_eV": 0.179, "weight_kept_percent": 94, "on_the_dopant_percent": 2.8}, "valence_edge": {"shift_eV": -0.146, "weight_kept_percent": 78, "on_the_dopant_percent": 2.3, "split_between": [{"shift_eV": -0.146, "weight_percent": 78}, {"shift_eV": 0.627, "weight_percent": 8}]}, "gap_between_the_cell's_filled_and_empty_bands_at_the_k_points_run_eV": 1.73, "conduction_band_at_the_level_that_one_electron_for_each_dopant_would_reach": {"slope_over_the_undoped_band's": 0.97, "with_only_the_seven_nearest_put_down_to_the_array": 0.97, "with_the_array's_own_slowing": 0.96, "weight_kept_percent": 93, "on_the_dopant_percent": 2.4, "mostly_in_its_shell": "p", "on_the_replaced_atom_when_undoped_percent": 1.4}, "scattering_potential_for_electrons_eV_ang3": 41.0, "impurity_bands_in_the_gap": [{"mean_eV": 0.32, "range_eV": [0.21, 0.44], "filled_percent": 100, "on_the_dopant_percent": 24, "on_its_neighbours_percent": 10, "can_hold_electrons": 4}, {"mean_eV": 0.75, "range_eV": [0.72, 0.79], "filled_percent": 100, "on_the_dopant_percent": 45, "on_its_neighbours_percent": 5, "can_hold_electrons": 2}], "dopant's_own_levels": [{"shell": "p", "lies": "in the gap", "mean_eV": 0.75, "range_eV": [0.72, 0.79], "filled_percent": 100, "on_the_dopant_percent": 45}], "energies_looked_at_eV": [-1.2, 6.0], "notes": ["The cell's own gap is narrower than that between these edges, since other states lie between them."]}, "agreement": "The methods agree on the number of free carriers. At the undoped lattice the gap widens in HSE06, r²SCAN, TASK and LAK."}, "run_times": ["PBEsol relaxation of a doped cell in VASP, 6 runs (72 atoms): 470 to 884 s each on 8 vCPUs (AMD EPYC).", "r²SCAN relaxation of a doped cell in VASP, 3 runs (72 atoms): 839 to 2,392 s each on 32 vCPUs (AMD EPYC, Intel Xeon).", "r²SCAN relaxation of a doped cell in VASP, 2 runs (48 atoms): 791 to 2,454 s each on 16 vCPUs (AMD EPYC).", "r²SCAN stress of the doped cell in VASP (48 atoms): 1,466 s on 32 vCPUs (Intel Xeon).", "r²SCAN stress of the undoped cell in VASP (48 atoms): 475 s on 32 vCPUs (AMD EPYC).", "r²SCAN bands of the doped cell in VASP (48 atoms): 1,042 s on 32 vCPUs (AMD EPYC).", "r²SCAN bands of the undoped cell in VASP (48 atoms): 468 s on 32 vCPUs (AMD EPYC).", "TASK bands of the doped cell in VASP (48 atoms): 1,012 s on 32 vCPUs (AMD EPYC).", "TASK bands of the undoped cell in VASP (48 atoms): 448 s on 32 vCPUs (AMD EPYC).", "LAK bands of the doped cell in VASP (48 atoms): 1,084 s on 32 vCPUs (AMD EPYC).", "LAK bands of the undoped cell in VASP (48 atoms): 436 s on 32 vCPUs (AMD EPYC).", "HSE06 bands of the doped cell in VASP (48 atoms): 2,634 s on 32 vCPUs (Intel Xeon).", "HSE06 bands of the undoped cell in VASP (48 atoms): 1,456 s on 32 vCPUs (Intel Xeon)."]}